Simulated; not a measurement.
{"formula": "CaAcAgTe3", "space_group": "P2_1/m", "property": "point defect", "of": {"defect": "Ag on Ca's site"}, "method": {"name": "HSE06 supercell at one k-point, with the atoms held where r²SCAN+rVV10 left them after a search in PBEsol, and corrected for its size", "program": "VASP 6.6.1, with our DFT code for the band gap and the permittivities, and pydefect 0.10.1 for the correction", "known_error": "This sort of defect wasn't checked systematically, but donors' levels deeper than 0.1 eV were 0.3 eV from measured ones on average, and anion vacancies' 0.5 eV; it binds localised holes less deeply than our study in r²SCAN, by up to 2 eV in the widest gaps."}, "notes": ["Charges from +1 to −3 were calculated, in a supercell of 48 atoms whose images lie 11.8 Å apart. There, at one mean-value k-point, away from Γ, VASP relaxed 16 defect structures with PBEsol, and then, with r²SCAN+rVV10, the best at each charge that the defect held. A relaxation stops, often at its first step in the second functional, once it is predicted to gain under 4 meV more in the first or 8 meV in the second, and that gain is counted. One that runs out of steps may have up to 50 meV left. The size correction (after Kumagai and Oba) uses a static permittivity of 12.0 to 15.8 by axis.", "Where Ag has a partly filled d or f shell, its levels are less sure, since its structures and spins come from semilocal functionals, and a hybrid too can misplace such a shell.", "Only the nearest neighbours are listed, so longer bonds may be left out.", "The remaining notes are on the crystal's structure and ground state.", "r²SCAN+rVV10 puts Cu's and Ag's filled d levels too high, so such a compound's gap is typically 0.6 to 1.1 eV too narrow, and can close.", "With spin–orbit coupling a gap in r²SCAN+rVV10 is usually too narrow, so it needn't be nearer the real one than the gap without."], "caution": "Some of these results are doubtful; see the notes after them.", "values": {"host_band_gap_eV": 1.48, "stable_charges": [0, -1], "further_charges_may_be_stable": true, "transition_levels": [{"charges": "0/-1", "above_valence_band_eV": null, "below_conduction_band_eV": null}]}, "structure": {"cell": {"a": 9.079, "b": 4.47, "c": 9.881, "beta": 103.24}, "sites": [["Ag", "2e", 0.0786, 0.25, 0.0779], ["Ca", "2e", 0.6677, 0.25, 0.6609], ["Ac", "2e", 0.1873, 0.25, 0.7414], ["Te", "2e", 0.093, 0.25, 0.3696], ["Te", "2e", 0.5739, 0.25, 0.3353], ["Te", "2e", 0.7505, 0.25, 0.9899]], "relaxed_in": "r²SCAN+rVV10", "starting_structure": "a calculated one from the Alexandria database"}, "ground_state": {"method": "r²SCAN+rVV10", "program": "our DFT code", "energy_above_hull_meV_per_atom": 21, "magnetic_order": "none"}, "notes_on_the_results": {"notes": ["VASP then ran HSE06 on three of the defect's structures and on the perfect cell, with the atoms held. Those are the states that were stable in r²SCAN or might become so, with any other spin that lay lowest in PBEsol but that neither of the two could hold, and the hybrid hasn't tested any other charge. The valence-band top is the perfect cell's highest level, moved by r²SCAN's step from its k-point to the true top, and the gap of 1.5 eV is HSE06's by our DFT code. These values leave out spin–orbit coupling, which narrows the ground state's gap by 0.21 eV.", "As the Fermi level rises through the gap, the defect's charge goes from 0 to −1. (0/−1) isn't settled: at a charge of 0, the study in r²SCAN, with self-interaction taken out, traps its hole, and the hybrid binds it less than that study does, and by under 0.6 eV if at all, on a structure from that study. It isn't known whether the defect can turn positive.", "Counting from the valence-band top, the study from r²SCAN+rVV10's energies, in the same gap, has (0/−1) at 0.30 eV. That study's energy at a charge of 0 isn't plain r²SCAN's, whose self-interaction tends to spread a carrier. The trapped hole's energy is taken from its orbital, as calculated in the same structure without that carrier.", "At a charge of −1, it has 4 Te at 2.83 to 3.33 Å, where Ca had 6 Te at 3.13 to 3.18 Å and 2 Ag at 3.77 Å (of which 2 Ag are now 4.14 to 4.19 Å away and 2 Te are now 3.60 Å away), and lies 0.6 Å off the site.", "With self-interaction taken out, the study in r²SCAN traps a hole 0.30 eV from the valence-band top, at a charge of 0. Methods can differ by half an eV or more on such a carrier, even on one structure.", "These further numbers aren't settled. A state at a charge of 0 isn't counted, since a carrier is bound less than in r²SCAN with its self-interaction taken out. If it is counted, then by HSE06's own states, at 0 and −1, (0/−1) lies 0.12 eV above the valence-band top.", "No starting structure put a second hole into the first one's distortion, so a state with two may lie lower than any here, which would deepen its level or add one."]}, "run_times": {"this_property": ["Our DFT code, r²SCAN single point, 2 runs (12 atoms): 26 s (30 k-points) and 66 s (100 k-points) on 4 vCPUs (Intel Xeon).", "Our DFT code, r²SCAN single point with band energies (12 atoms, 30 k-points, bands at 68 k-points): 12 s on 16 vCPUs (AMD EPYC).", "Our DFT code, r²SCAN single point with band energies, 3 runs (12 atoms): from 30 s (30 k-points, bands at 20 k-points) to 34 s (48 k-points, bands at 4 k-points) on 4 vCPUs (Intel Xeon), summing to 98 s.", "Our DFT code, HSE06 single point with band energies (12 atoms, 30 k-points, bands at 3 k-points): 2.8 min on 32 vCPUs (Intel Xeon).", "Our DFT code, r²SCAN DFPT Γ-point phonons, permittivity and Born charges with their ground state (12 atoms, 72 k-points, 192-point k-mesh for the field's response in a reduced basis): 14 min on 16 vCPUs (AMD EPYC).", "pydefect, finite-size charge corrections, 21 runs: 2 to 4 s each on 4 vCPUs (Intel Xeon), summing to 56 s.", "Its runs, timed or not, include those on the perfect crystal, and the semilocal search for the defect's structures."]}}